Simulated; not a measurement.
{"formula": "C20H18N2O6", "space_group": "P-1", "property": "spin–orbit splittings at the band edges", "method": {"name": "r²SCAN with spin–orbit coupling", "program": "dft", "known_error": "In our tests on 11 semiconductors with no atom heavier than tellurium, r²SCAN's split-off energies were typically 5% under the measured ones (in Carrier and Wei, arXiv:cond-mat/0403409), while its gaps are usually too narrow, and its spin splittings have had only one test against measurement (Sakano et al., arXiv:1205.3005)."}, "notes": ["The bands, and so the gap, were made self-consistent with spin–orbit coupling, with no atom moved.", "The crystal has an inversion, which with time reversal keeps every level twofold, so no band's spins are split.", "Coordinates of k are in the reciprocal axes of the conventional cell."], "caution": "The crystal's structure or ground state is in some doubt; see the notes after the results.", "structure": {"cell": {"a": 6.979, "b": 7.538, "c": 8.032, "alpha": 76.2, "beta": 83.35, "gamma": 84.87}, "sites": [["C", "2i", 0.0253, 0.1005, 0.1288], ["C", "2i", 0.0384, 0.0761, 0.8283], ["C", "2i", 0.0627, 0.172, 0.9536], ["C", "2i", 0.0945, 0.1921, 0.6597], ["C", "2i", 0.1398, 0.3485, 0.8629], ["C", "2i", 0.3211, 0.5611, 0.269], ["C", "2i", 0.3502, 0.7731, 0.4572], ["C", "2i", 0.4216, 0.8696, 0.1455], ["C", "2i", 0.4478, 0.833, 0.9803], ["C", "2i", 0.4765, 0.0404, 0.1607], ["H", "2i", 0.044, 0.1752, 0.2249], ["H", "2i", 0.2514, 0.4832, 0.3886], ["H", "2i", 0.2331, 0.5607, 0.1653], ["H", "2i", 0.2816, 0.6622, 0.5508], ["H", "2i", 0.2727, 0.9014, 0.4726], ["H", "2i", 0.4088, 0.7043, 0.9609], ["H", "2i", 0.4622, 0.4926, 0.2395], ["H", "2i", 0.4573, 0.0761, 0.2847], ["H", "2i", 0.5006, 0.7739, 0.4847], ["O", "2i", 0.1039, 0.1699, 0.5158], ["O", "2i", 0.1517, 0.3564, 0.6875], ["O", "2i", 0.1925, 0.4711, 0.9141], ["N", "2i", 0.3394, 0.7462, 0.2854]], "relaxed_in": "r²SCAN+rVV10", "starting_structure": "a measured one from the Crystallography Open Database"}, "values": {"r²SCAN_gap_without_the_coupling_eV": 0.27, "r²SCAN_gap_with_the_coupling_eV": 0.27, "valence_top_at": "zone-boundary point k = (0, 0.5, 0)", "conduction_bottom_at": "zone-boundary point k = (0, 0, 0.5)", "valence_spin_splitting_meV": 0, "valence_spin_splitting_coefficient_α_eV_Å": 0, "conduction_spin_splitting_meV": 0, "conduction_spin_splitting_coefficient_α_eV_Å": 0}, "ground_state": {"method": "r²SCAN+rVV10", "program": "dft", "energy_above_hull_meV_per_atom": 222, "magnetic_order": "none"}, "notes_on_the_results": {"notes": ["Without the coupling, neither edge is a threefold level that lies clear of the other bands, so no split-off energy is given.", "The remaining notes are on the crystal's structure and ground state.", "Its volume ends 9% smaller than in the measured structure from which it began. The calculation leaves out thermal and zero-point expansion.", "In r²SCAN+rVV10, a gap as narrow as this crystal's is often half the real one, or less."]}, "run_times": {"this_property": ["r²SCAN single point, 2 runs (46 atoms): 5 s (24 k-points) and 16 s (120 k-points) on 16 vCPUs (AMD EPYC).", "r²SCAN single point with band energies, 3 runs (46 atoms, 64 k-points): from 14 s (bands at 30 k-points) to 40 s (bands at 195 k-points) on 16 vCPUs, summing to 70 s.", "r²SCAN+SOC single point with band energies (46 atoms, 48 k-points, with a search for the band edges over many further k-points): 23 s on 16 vCPUs (Intel Xeon).", "Together these used 30 vCPU-minutes."]}}